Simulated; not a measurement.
{"formula": "CuInZrSe3", "space_group": "Cmcm", "property": "point defect", "of": {"defect": "Se vacancy", "site": ["Se", "8f", 0, 0.3716, 0.0532]}, "method": {"name": "DD-RSH-CAM supercell at one k-point, with the atoms held where r²SCAN left them after a search in PBEsol, and corrected for its size", "program": "VASP 6.6.1, with our DFT code for the band gap and the permittivities, and pydefect 0.10.1 for the correction", "known_error": "Seven anion vacancies' levels were 0.2 eV from measured ones on average."}, "notes": ["The remaining notes are on the crystal's structure and ground state.", "r²SCAN puts Cu's and Ag's filled d levels too high, so such a compound's gap is typically 0.6 to 1.1 eV too narrow, and can close."], "caution": "Some of these results are doubtful; see the notes after them.", "values": {"host_band_gap_eV": 0.7, "stable_charges": [2, 0], "further_charges_may_be_stable": true, "transition_levels": [{"charges": "+2/0", "above_valence_band_eV": 0.56, "below_conduction_band_eV": 0.15}]}, "structure": {"cell": {"a": 3.845, "b": 14.425, "c": 10.137}, "sites": [["Cu", "4c", 0, 0.4647, 0.25], ["In", "4c", 0, 0.749, 0.25], ["Zr", "4a", 0, 0, 0], ["Se", "4c", 0, 0.0691, 0.25], ["Se", "8f", 0, 0.3716, 0.0532]], "relaxed_in": "r²SCAN", "starting_structure": "a calculated one from the Alexandria database"}, "ground_state": {"method": "r²SCAN", "program": "our DFT code", "energy_above_hull_meV_per_atom": 51, "magnetic_order": "none"}, "notes_on_the_results": {"notes": ["Those differ slightly, which adds to the error of any difference between the runs, and can by itself fail a check.", "Charges from +2 to 0 were calculated, in a supercell of 60 atoms whose images lie 10.1 Å apart. There, at one mean-value k-point, away from Γ, VASP relaxed seven defect structures with PBEsol, and then, with r²SCAN, the best at each charge that the defect held. A relaxation stops, often at its first step in the second functional, once it is predicted to gain under 4 meV more in the first or 8 meV in the second, and that gain is counted. One that runs out of steps may have up to 50 meV left. The size correction (after Kumagai and Oba) uses a static permittivity of 40 to 75 by axis, from our DFT code's perturbation theory with r²SCAN. That functional gives this crystal a direct gap of only 0.44 eV, so the permittivity is a rough one, from a coarse k-mesh that avoids the points of high symmetry. Of two sites it is on the one that is lowest at a charge of +2, by 0.18 eV in PBEsol. Its other charges were started only there, and on another site its levels may differ.", "VASP then ran DD-RSH-CAM on three of the defect's structures and on the perfect cell, with the atoms held. Those are the states that were stable in r²SCAN or might become so, and the hybrid hasn't tested any other charge. The valence-band top is the perfect cell's highest level, moved by r²SCAN's step from its k-point to the true top, and the gap of 0.7 eV is DD-RSH-CAM's by our DFT code. DD-RSH-CAM's share of exact exchange falls from 100% at short range to 7% at long range, which is the inverse of the crystal's electronic permittivity, and is half way between at 0.4 Å. Where a band edge is made of d levels whose shell isn't full, DD-RSH-CAM's gap can be far too wide: by 1 to 3 eV in the monoxides from MnO to NiO (Liu et al., 2020, J. Phys.: Condens. Matter 32, 015502). In our tests it is 0.7 eV too wide in TiO₂, whose shell is empty, and in LiCoO₂, whose cobalt has no moment, it is 6.5 eV where HSE06 gives 4.2. In our tests DD-RSH-CAM gives Cu₂O its measured gap, but makes those of CuCl, CuBr and CuI 0.5 to 0.8 eV too wide.", "As the Fermi level rises through the gap, the defect's charge goes from +2 to 0. (+2/0) lies 0.56 eV above the valence-band top and 0.15 eV below the conduction-band bottom. It takes more than one electron at once, but there the charge +1 lies 0.06 eV higher, so near that a negative U isn't shown. No negative state was found to be stable in the gap.", "Counting from the valence-band top, the study from r²SCAN's energies, in HSE06's gap of 0.8 eV, has (+2/0) at 0.47 eV. That puts (+2/0) 0.32 eV below HSE06's conduction-band bottom.", "At a charge of +2, its nearest Cu (at first 2.40 Å away) moves about 0.65 Å outwards, and its 2 nearest Zr (at first 2.72 Å away) move about 0.4 Å outwards. At a charge of 0, its nearest Cu (at first 2.40 Å away) moves about 0.45 Å inwards, and its 2 nearest Zr (at first 2.72 Å away) move about 0.2 Å outwards.", "No run was made at a negative charge, since the search stops where PBEsol shows no level of the defect's own for more electrons, so such a state isn't ruled out."]}, "run_times": {"this_property": ["Our DFT code, r²SCAN DFPT permittivity and Born charges with their ground state (12 atoms, 144 k-points, further k-points of its own for the field's response): 75 s on 16 vCPUs (AMD EPYC).", "Our DFT code, RPA@r²SCAN dielectric matrix at one q-point with its ground state (12 atoms, 3 k-points, 1,173 empty bands, 150 eV screening cutoff): 25 s on 16 vCPUs (AMD EPYC).", "Our DFT code, DD-RSH-CAM single point, 2 runs (12 atoms, 81 k-points): 1.9 to 3.2 min each on 16 vCPUs.", "Our DFT code, DD-RSH-CAM's screened stand-in single point with band energies (12 atoms, 81 k-points, bands at 4 k-points): 3.6 min on 16 vCPUs (AMD EPYC).", "Our DFT code, r²SCAN single point, 2 runs (12 atoms): 12 s (48 k-points) and 21 s (144 k-points) on 4 vCPUs (AMD EPYC).", "Our DFT code, HSE06 single point with band energies (12 atoms, 81 k-points, bands at 4 k-points): 4.2 min on 16 vCPUs (AMD EPYC).", "Our DFT code, HSE06 single point (12 atoms, 81 k-points): 1.8 min on 16 vCPUs (AMD EPYC).", "Our DFT code, r²SCAN single point with band energies (12 atoms, 80 k-points, bands at 4 k-points): 17 s on 4 vCPUs (AMD EPYC).", "Our DFT code, r²SCAN DFPT permittivity and Born charges with their ground state (12 atoms, 48 k-points): 4.4 min on 16 vCPUs (AMD EPYC).", "Our DFT code, r²SCAN DFPT Γ-point phonons with their ground state (12 atoms, 48 k-points): 22 min on 16 vCPUs (AMD EPYC).", "pydefect, finite-size charge corrections, 9 runs: 2 to 3 s each on 4 vCPUs, summing to 20 s.", "Its runs, timed or not, include those on the perfect crystal, and the semilocal search for the defect's structures."]}}